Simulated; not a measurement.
{"material": "amorphous SiO₂/largely crystalline HfO₂ with an oxide layer of 50% Ta and 50% Zr, at 10.9×10¹⁴ cations/cm²", "family": "thinner and thicker dipole layers between amorphous silica and largely crystalline hafnia", "design": {"dopant": "Ta", "codopant": "Zr", "share": 50, "cations": 12}, "added_cations_1e14_per_cm2": {"Ta": 5.44, "Zr": 5.44}, "method": "Learned potentials made this structure. NEP89 quenched the two films, and PET-MAD relaxed them, and then, with every mass set to 25 u, melted the middle of the stack at 5000 K, held it at 3200 K for 4.5 ps, cooled it to 1400 K in 9 ps and then to 100 K, and relaxed it. r²SCAN at 500 eV (PAW, Γ point, dipole correction) then relaxed it for up to 12 steps, towards 0.12 eV/Å. Atoms tagged 0 stayed where the potentials put them, and those tagged 2 moved as one body. The undoped stacks' and crystalline oxides' values were calculated beforehand in the DFT code, with the same PAW files. A threshold shift is the vacuum step of a blank, which is the same stack with a layer of HfO₂, less this stack's. The blank's layer has as many cations as this one. What HSE06 adds to the blank is taken from a blank with eight. No cell was tested for whether bonds still join the silica to the hafnia.", "check_against_measurements": "At this dose the method failed its check. With La, Al and Y, mean shifts from the blank were 0.37 V off, where predicting no shift gives 0.29, though the three came out in the measured order. From the stack with no layer, which wasn't the check's zero, they were 0.20 V off. The measured values were interpolated or scaled from other doses, and the other elements and quantities are unchecked at this one. Measured with Ta alone, in other stacks: about +0.1 V from a cap of unknown dose (Sato et al., VLSI Symposium 2008). No measured shift was compared for Zr.", "limits": "There is no silicon channel, gate metal or fixed charge, and the layer was put at the interface by hand. The potentials have no explicit long-range electrostatics. PET-MAD's energies favour large dipoles more than r²SCAN's do, so it probably exaggerates differences between layers. The slab's free faces can set its gap. The melt's height is fixed by an assumed volume for each oxide, which the added thickness mostly repeats.", "note": "This is one small glass. Its step scatters from glass to glass by 0.6 to 1.2 V, depending on the layer, so only the mean of many is a prediction. A state's shares are as the DFT code divides it among the atoms, and another division would give other shares.", "zero_of_the_shifts": "The blank only adds HfO₂ to HfO₂, which should shift nothing, yet its vacuum step lies 0.41 ± 0.05 V from that of the stack with no layer, for an unknown cause. So the zero of these shifts is unsure by about that much, and those from the blank were mostly more negative than the measured ones. This layer's mean shift is negative from the blank and positive from the stack with no layer, so the calculation doesn't show which way it moves a threshold.", "threshold_shift_of_all_cells_V": {"mean": -0.177, "standard_error": 0.065, "cells": 128, "mean_from_the_stack_with_no_layer": 0.232}, "r2SCAN": {"vacuum_step_hafnia_less_silica_eV": -1.666, "slab_gap_eV": 4.157, "highest_filled_state_shares": {"O": 0.96, "Si": 0.0, "Hf": 0.03, "Zr": 0.01, "Ta": 0.0}, "lowest_empty_state_shares": {"O": 0.35, "Si": 0.01, "Hf": 0.06, "Zr": 0.11, "Ta": 0.47}, "threshold_shift_V": -0.359, "largest_force_left_eV_per_angstrom": 0.222, "dopants": {"Ta": {"effective_coordination_number": 4.82, "oxygen_bond_angstrom": 1.928, "share_of_its_oxygens_on_Si": 0.38, "share_of_its_oxygens_on_Hf": 0.12}, "Zr": {"effective_coordination_number": 5.52, "oxygen_bond_angstrom": 2.097, "share_of_its_oxygens_on_Si": 0.07, "share_of_its_oxygens_on_Hf": 0.56}}, "Si_O_Si_bridges": 43, "oxygens_on_one_Si": 10, "O_O_bonds": 0}, "structure_from_the_learned_potentials": {"cell_angstrom": [10.5, 10.5, 31.0], "elements": "O Si Si Si O O O Si O O O O O O O Si O O Si Si O O Si O O Si O O Si O Si O Si O Si O O O Si O O O O O Si Si O O O Si O O O O Si O O Si O O O O O Si O Si O Si Si Si O O O O O Hf O Hf O O Hf Hf Hf Hf Hf O O O Hf O O O O Hf O Hf O O O O O O O O O O O O O Hf O Hf Hf O Hf Hf O O O O Hf Hf O O O Hf O O Hf O Hf Hf Hf O O O Hf O O O O Hf O O O O O O Zr Ta O O Zr O Ta Ta Zr O O O O O O O Zr O O O O O Zr O O O Zr Ta O O O O O Ta Ta", "tags": "111010100110101011000100100011101000011111101111011010101000010100111010111121111111212121222221221212221222122122211111211122211122221122122121111111111111111111111111111111111111111", "positions_angstrom": [[9.472, 8.212, 13.38], [6.47, 9.058, 10.526], [3.625, 7.548, 10.714], [6.634, 8.382, 7.506], [5.068, 2.202, 13.68], [3.826, 2.789, 8.821], [9.638, 9.257, 16.035], [9.465, 2.589, 8.274], [0.504, 2.255, 7.81], [7.613, 8.168, 11.32], [2.136, 7.56, 9.903], [0.215, 10.23, 7.768], [4.888, 8.625, 10.584], [9.564, 5.928, 6.087], [6.786, 0.039, 11.116], [0.152, 10.073, 6.132], [0.311, 3.051, 11.672], [5.044, 3.752, 10.873], [8.408, 1.641, 5.838], [4.251, 2.934, 7.282], [5.741, 6.997, 7.508], [3.874, 5.681, 14.244], [5.97, 5.375, 7.429], [7.142, 5.053, 6.366], [6.441, 5.773, 11.478], [5.689, 0.572, 6.1], [8.088, 7.968, 6.963], [10.138, 7.206, 8.397], [10.281, 1.714, 10.886], [1.801, 5.163, 12.472], [5.59, 5.149, 10.288], [8.391, 1.663, 7.472], [3.711, 2.986, 10.401], [6.766, 9.087, 8.949], [2.854, 0.858, 6.145], [1.548, 0.157, 5.473], [4.211, 0.313, 5.43], [0.989, 0.968, 10.021], [0.546, 7.024, 9.785], [6.821, 4.338, 13.661], [4.307, 6.169, 10.136], [7.655, 10.098, 13.547], [0.429, 5.454, 10.235], [4.683, 4.481, 6.982], [8.988, 7.552, 11.947], [3.678, 1.574, 13.085], [8.721, 6.007, 12.417], [9.216, 2.305, 9.822], [3.076, 2.492, 6.22], [6.604, 2.731, 13.764], [5.105, 9.0, 14.268], [6.43, 4.784, 8.865], [10.2, 7.818, 10.927], [9.149, 4.119, 7.878], [7.172, 5.74, 12.92], [2.651, 0.53, 7.755], [8.475, 8.541, 18.386], [9.586, 7.378, 6.864], [9.504, 0.503, 5.439], [8.792, 3.213, 5.439], [6.974, 1.133, 5.249], [2.384, 3.864, 10.38], [6.045, 9.573, 6.594], [2.294, 5.62, 13.929], [5.433, 1.809, 7.136], [8.686, 4.574, 6.384], [9.439, 0.651, 11.789], [7.85, 0.554, 12.245], [1.153, 4.389, 11.226], [1.196, 0.878, 8.389], [7.444, 2.084, 12.55], [10.424, 8.464, 5.967], [8.358, 2.655, 22.076], [4.798, 2.934, 18.613], [1.317, 2.601, 22.119], [8.399, 6.601, 20.15], [10.082, 1.284, 23.936], [3.105, 4.004, 21.626], [4.806, 7.956, 22.028], [6.896, 10.498, 19.738], [4.988, 1.054, 19.671], [10.052, 4.013, 21.592], [10.099, 9.205, 21.643], [6.701, 9.293, 21.588], [6.582, 5.063, 25.324], [1.338, 5.13, 21.882], [4.834, 9.015, 25.689], [3.021, 0.429, 20.096], [4.834, 7.647, 24.219], [2.987, 8.004, 20.056], [3.078, 3.812, 23.739], [6.582, 6.531, 23.93], [10.086, 3.812, 23.742], [10.082, 5.061, 25.327], [3.08, 1.283, 23.933], [8.348, 1.436, 20.323], [4.829, 3.766, 25.689], [1.335, 9.012, 25.69], [8.281, 5.163, 21.581], [10.081, 6.531, 23.934], [6.436, 7.593, 16.332], [1.334, 3.765, 25.701], [1.331, 0.954, 25.751], [8.332, 0.958, 25.75], [9.625, 0.862, 17.542], [8.328, 6.21, 25.748], [6.589, 3.81, 23.741], [4.833, 0.956, 25.743], [4.729, 2.713, 22.029], [4.833, 2.397, 24.218], [6.59, 9.06, 23.736], [1.264, 1.382, 20.489], [1.331, 7.646, 24.216], [1.331, 6.208, 25.748], [8.333, 7.648, 24.216], [1.336, 6.57, 20.458], [1.303, 6.536, 18.356], [10.291, 6.682, 16.05], [4.783, 5.249, 21.924], [1.365, 7.9, 22.083], [10.082, 10.308, 25.322], [3.132, 9.412, 21.586], [1.307, 10.404, 21.89], [10.054, 2.566, 20.142], [3.084, 6.532, 23.934], [6.584, 10.312, 25.32], [10.084, 9.061, 23.735], [4.986, 10.418, 21.499], [6.436, 3.987, 21.671], [8.408, 10.475, 21.778], [1.331, 2.399, 24.225], [8.334, 2.401, 24.223], [3.081, 10.308, 25.32], [8.337, 3.766, 25.7], [6.946, 9.984, 16.299], [10.24, 5.288, 19.909], [3.081, 5.06, 25.325], [6.586, 1.282, 23.931], [8.348, 7.914, 22.054], [4.834, 6.208, 25.751], [8.336, 9.015, 25.692], [4.8, 6.687, 20.399], [3.081, 9.06, 23.734], [6.249, 5.232, 19.931], [4.863, 10.194, 18.263], [3.397, 5.661, 17.136], [5.907, 4.643, 16.616], [2.46, 2.318, 13.882], [3.021, 3.9, 18.135], [6.82, 8.869, 14.814], [2.436, 2.986, 19.902], [3.003, 2.482, 16.608], [4.95, 6.203, 15.919], [9.096, 4.013, 16.394], [3.148, 8.741, 14.001], [9.984, 9.605, 17.959], [2.849, 7.732, 17.803], [10.177, 10.478, 19.874], [1.301, 9.145, 17.817], [7.328, 2.19, 15.135], [1.486, 4.653, 14.947], [1.039, 3.803, 17.405], [1.693, 7.12, 14.148], [1.481, 9.464, 14.64], [6.653, 4.018, 18.302], [10.131, 7.775, 20.201], [4.849, 7.391, 18.338], [7.831, 2.392, 18.074], [6.626, 7.841, 20.113], [10.456, 1.931, 15.393], [6.378, 8.898, 18.024], [3.469, 8.023, 15.871], [3.57, 1.784, 11.471], [8.259, 5.561, 18.381], [10.204, 5.35, 17.592], [0.086, 8.142, 14.888], [3.424, 0.001, 13.305], [3.267, 7.814, 12.293], [6.804, 6.955, 13.925], [3.174, 5.404, 19.964], [6.643, 2.567, 20.231], [1.592, 2.863, 15.484], [8.769, 2.231, 16.358]]}, "structure_after_r2SCAN": {"cell_angstrom": [10.5, 10.5, 31.0], "elements": "O Si Si Si O O O Si O O O O O O O Si O O Si Si O O Si O O Si O O Si O Si O Si O Si O O O Si O O O O O Si Si O O O Si O O O O Si O O Si O O O O O Si O Si O Si Si Si O O O O O Hf O Hf O O Hf Hf Hf Hf Hf O O O Hf O O O O Hf O Hf O O O O O O O O O O O O O Hf O Hf Hf O Hf Hf O O O O Hf Hf O O O Hf O O Hf O Hf Hf Hf O O O Hf O O O O Hf O O O O O O Zr Ta O O Zr O Ta Ta Zr O O O O O O O Zr O O O O O Zr O O O Zr Ta O O O O O Ta Ta", "tags": "111010100110101011000100100011101000011111101111011010101000010100111010111121111111212121222221221212221222122122211111211122211122221122122121111111111111111111111111111111111111111", "positions_angstrom": [[9.554, 8.188, 13.32], [6.491, 8.965, 10.522], [3.611, 7.456, 10.637], [6.634, 8.382, 7.506], [4.961, 2.212, 13.564], [3.826, 2.789, 8.821], [8.945, 8.95, 15.806], [9.465, 2.589, 8.274], [0.504, 2.255, 7.81], [7.685, 8.116, 11.293], [2.167, 7.479, 9.767], [0.215, 10.23, 7.768], [4.928, 8.469, 10.569], [9.564, 5.928, 6.087], [6.756, -0.048, 11.099], [0.152, 10.073, 6.132], [0.293, 3.03, 11.616], [5.166, 3.655, 10.858], [8.408, 1.641, 5.838], [4.251, 2.934, 7.282], [5.741, 6.997, 7.508], [3.752, 5.706, 13.945], [5.97, 5.375, 7.429], [7.142, 5.053, 6.366], [6.413, 5.805, 11.466], [5.689, 0.572, 6.1], [8.088, 7.968, 6.963], [10.138, 7.206, 8.397], [10.263, 1.68, 10.865], [1.466, 5.342, 12.373], [5.606, 5.1, 10.291], [8.391, 1.663, 7.472], [3.81, 2.912, 10.408], [6.766, 9.087, 8.949], [2.854, 0.858, 6.145], [1.548, 0.157, 5.473], [4.211, 0.313, 5.43], [0.989, 0.952, 10.016], [0.593, 6.912, 9.706], [6.766, 4.252, 13.534], [4.273, 6.043, 10.119], [7.639, 10.086, 13.512], [0.536, 5.295, 9.982], [4.683, 4.481, 6.982], [9.05, 7.476, 11.938], [3.641, 1.495, 12.951], [8.706, 5.953, 12.431], [9.201, 2.279, 9.81], [3.076, 2.492, 6.22], [6.504, 2.673, 13.598], [5.135, 8.714, 14.044], [6.43, 4.784, 8.865], [10.278, 7.61, 10.92], [9.149, 4.119, 7.878], [7.159, 5.683, 12.899], [2.651, 0.53, 7.755], [7.988, 8.602, 18.241], [9.586, 7.378, 6.864], [9.504, 0.503, 5.439], [8.792, 3.213, 5.439], [6.974, 1.133, 5.249], [2.547, 3.828, 10.664], [6.045, 9.573, 6.594], [2.148, 5.656, 13.785], [5.433, 1.809, 7.136], [8.686, 4.574, 6.384], [9.423, 0.605, 11.753], [7.833, 0.498, 12.187], [1.143, 4.354, 11.158], [1.196, 0.878, 8.389], [7.385, 2.029, 12.423], [10.424, 8.464, 5.967], [8.014, 2.712, 21.775], [4.5, 3.077, 18.332], [0.976, 2.658, 21.825], [8.036, 6.658, 19.838], [9.73, 1.335, 23.636], [2.783, 4.048, 21.342], [4.396, 8.008, 21.759], [6.491, 10.603, 19.483], [4.593, 1.2, 19.44], [9.713, 4.07, 21.315], [9.772, 9.24, 21.314], [6.364, 9.398, 21.318], [6.23, 5.114, 25.025], [1.016, 5.175, 21.6], [4.481, 9.066, 25.39], [2.659, 0.471, 19.841], [4.481, 7.698, 23.919], [2.545, 8.067, 19.74], [2.725, 3.863, 23.439], [6.229, 6.582, 23.63], [9.733, 3.863, 23.442], [9.729, 5.112, 25.028], [2.727, 1.334, 23.634], [7.994, 1.529, 20.0], [4.476, 3.816, 25.39], [0.982, 9.062, 25.391], [7.931, 5.226, 21.302], [9.728, 6.582, 23.635], [6.28, 7.647, 16.318], [0.981, 3.816, 25.402], [0.978, 1.005, 25.452], [7.979, 1.009, 25.45], [9.313, 0.632, 17.159], [7.976, 6.26, 25.449], [6.236, 3.861, 23.442], [4.48, 1.007, 25.444], [4.388, 2.74, 21.701], [4.48, 2.448, 23.918], [6.237, 9.111, 23.436], [0.932, 1.442, 20.204], [0.979, 7.697, 23.916], [0.978, 6.259, 25.449], [7.98, 7.699, 23.917], [1.011, 6.593, 20.165], [1.13, 6.294, 18.086], [10.119, 6.541, 15.815], [4.479, 5.289, 21.687], [0.96, 7.933, 21.781], [9.729, 10.359, 25.022], [2.766, 9.453, 21.282], [0.94, 10.464, 21.611], [9.727, 2.622, 19.86], [2.731, 6.583, 23.634], [6.232, 10.362, 25.021], [9.732, 9.112, 23.435], [4.624, 10.456, 21.225], [6.119, 4.072, 21.382], [8.104, 10.526, 21.43], [0.979, 2.45, 23.926], [7.981, 2.452, 23.923], [2.728, 10.359, 25.021], [7.984, 3.817, 25.4], [6.488, 10.112, 16.133], [9.875, 5.376, 19.69], [2.728, 5.111, 25.026], [6.233, 1.333, 23.631], [8.079, 7.963, 21.73], [4.481, 6.259, 25.452], [7.983, 9.066, 25.392], [4.482, 6.74, 20.17], [2.729, 9.111, 23.434], [5.954, 5.328, 19.638], [4.448, 10.404, 18.009], [3.342, 5.691, 16.826], [5.777, 4.666, 16.3], [2.348, 2.208, 13.644], [2.702, 4.004, 17.855], [6.836, 8.885, 14.817], [2.156, 3.017, 19.625], [2.756, 2.44, 16.438], [4.986, 6.256, 15.498], [8.821, 3.976, 16.15], [3.115, 8.694, 13.876], [9.585, 9.422, 17.768], [2.606, 7.56, 17.471], [9.919, 10.487, 19.512], [0.75, 8.752, 17.036], [7.141, 2.086, 14.983], [1.472, 4.569, 14.78], [0.755, 3.723, 17.145], [1.617, 7.129, 14.197], [1.422, 9.479, 14.521], [6.402, 4.04, 18.019], [9.852, 7.893, 19.711], [4.495, 7.553, 18.23], [7.67, 2.4, 17.896], [6.27, 7.914, 19.931], [10.243, 1.919, 15.133], [5.916, 9.058, 17.856], [3.478, 8.051, 15.715], [3.67, 1.602, 11.332], [7.966, 5.572, 18.108], [9.914, 5.287, 17.317], [0.012, 8.216, 14.951], [3.497, -0.061, 13.272], [3.127, 7.783, 12.167], [6.742, 6.75, 14.044], [2.889, 5.454, 19.732], [6.317, 2.666, 19.934], [1.433, 2.766, 15.217], [8.586, 2.173, 16.141]]}, "run_times": ["melt and quench of 2 cells with the learned potential PET-MAD, 64 runs (183 atoms): 2,191 to 5,471 s each on 4 vCPUs (AMD EPYC, Intel Xeon).", "r²SCAN relaxation, 128 runs (183 atoms): 156 to 1,100 s each on 16 vCPUs (AMD EPYC, Intel Xeon).", "HSE06 single point, 4 runs (183 atoms): 549 to 808 s each on 16 vCPUs (AMD EPYC)."]}